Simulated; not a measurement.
{"material": "P6₃/mmc NiSb(10-10) on P4₂/mnm MoO₂(100)", "family": "joints between two conductors", "design": {"substrate": "MoO2 P4_2/mnm", "film": "NiSb", "fit": 1}, "method": "One abrupt interface between two stoichiometric slabs in vacuum, at 0 K, with the film strained to the substrate. Indices are on the axes of each space group's standard setting. Each crystal was relaxed beforehand in r²SCAN+rVV10 in VASP. The learned potential PET-MAD ranked its faces and endings, and with D3 chose the arrangement, and but for magnetic metals and some other magnets set the film's thinning and inner displacements and each slab's far face, which DFT holds as they are. r²SCAN+rVV10 in our DFT code (PAW, 480 eV, dipole correction) relaxed up to 6 Å on each side of the interface, and the same atoms of each slab alone, for up to three pairs of endings. The values are those of the pair with the highest work of separation less the cost of its two cuts, which is the potential's less what the bare slabs gain in DFT.", "check_against_measurements": {"summary": "The works were compared with published values for 30 pairs. The 6 pairs of solid elements, whose values rest on estimated surface energies, were 0.27 J/m² off (root mean square), but the 24 of a metal on a carbide, nitride or boride, mostly measured as liquid drops and then raised by 28% (the median by which the solid metals' calculated surface energies exceed their liquids' measured surface tensions), were 1.3 J/m² too high on average, and their differences hardly beat predicting none (1.15 against 1.26 J/m²). The work functions of 41 faces, nearly all of elements, were 0.31 eV off, and 0.11 eV too low on average. Works between other compounds, and the distance, are unchecked. About a fifth of the library was added after this comparison: most of its magnets, ordered alloys and semimetals, every crystal of over 24 atoms, and those with Pr, Nd or a noble gas.", "properties": {"work of separation": {"bar": "missed, with an error in a change of 1.18 J/m², against a bar of 0.45 and 1.44 for predicting no change", "least_change_taken_as_resolved": "1.45 J/m²"}, "contact potential": {"bar": "missed, with an error in a change of 0.41 eV, against a bar of 0.30 and 0.82 for predicting no change", "least_change_taken_as_resolved": "0.45 eV"}}}, "warnings": ["MoO₂ is taken to have no magnetic order, and so has no spin here, whether or not r²SCAN would give it a moment.", "Nothing tests how far the two crystals would react in time, or whether this interface could be grown. Other faces, endings or oxygen contents can give very different values."], "substrate": {"formula": "MoO2", "space_group": "P4_2/mnm", "lattice_lengths_A": [4.912, 4.912, 2.706], "face": "(100)", "cells_in_the_ending": 1, "outer_planes_before_relaxing": "O, Mo at 1.1 Å, O at 2.1 Å, O at 2.5 Å", "on_the_relaxed_bare_face": "each element's outermost atom lies at a depth of 0.0 Å for O and 1.3 Å for Mo", "bare_work_function_eV": 6.29}, "film": {"formula": "NiSb", "space_group": "P6_3/mmc", "lattice_lengths_A": [3.915, 3.915, 5.102], "face": "(10-10)", "cells_in_the_ending": 1, "outer_planes_before_relaxing": "Sb, Ni₂ at 1.1 Å, Sb at 2.3 Å", "on_the_relaxed_bare_face": "each element's outermost atom lies at a depth of 0.0 Å for Sb and 1.1 Å for Ni", "note": "The lattice lengths are the unstrained crystal's, and the bare levels the strained film's.", "bare_work_function_eV": 4.73}, "fit": "2 cells of NiSb(10-10) on 3 of MoO₂(100), with [0001] along [010], in 39.9 Å² and 77 atoms; the film is strained by +3.7% and −3.7% in the plane and +0.4% along its normal", "values": {"work_of_separation_J_per_m2": 0.6, "shortest_distance_across_A": 2.08, "contact_potential_eV": -1.56}, "standard_errors": {}, "definitions": {"work_of_separation_J_per_m2": "The energy to part the interface into two relaxed slabs, with the film still strained.", "shortest_distance_across_A": "The shortest distance between an atom of the substrate and one of the film.", "contact_potential_eV": "The film's work function less the substrate's, on the bare faces that join."}, "search": ["the learned potential PET-MAD, with D3's dispersion, relaxed 32 placings, and has a work of separation of 0.39 J/m² for this one", "MoO₂ ends, before relaxing and in one cell of its face, in O, Mo at 1.1 Å, O at 2.1 Å, O at 2.5 Å", "NiSb ends, before relaxing and in one cell of its face, in Sb, Ni₂ at 1.1 Å, Sb at 2.3 Å"], "other_endings": [], "bonding": "shortest distance across 2.08 Å (Ni–O, the film's atom first); contacts within 1.17 times their covalent radii and 0.7 Å of both atoms' shortest: Ni–O 5.0 per nm² at 2.08 Å, Sb–O 2.5 per nm² at 2.15 Å, Sb–Mo 2.5 per nm² at 3.11 Å", "structure": {"cell_A": [[0.0, 4.912, 0.0], [-8.117, 0.0, 0.0], [0.0, 0.0, 40.32]], "symbols": "O Mo O O Mo O O Mo O O Mo O O Mo O O Mo O O Mo O O Mo O O Mo O O Mo O O Mo O O Mo O O Mo O O Mo O O Mo O Sb Ni Ni Sb Sb Ni Ni Sb Sb Ni Ni Sb Sb Ni Ni Sb Sb Ni Ni Sb Sb Ni Ni Sb Sb Ni Ni Sb Sb Ni Ni Sb", "substrate_atoms": 45, "positions_from_the_learned_potential_A": [[-4.06, 0.17, 7.42], [-5.42, 0.02, 8.76], [-4.06, 3.78, 9.63], [-5.41, 1.4, 10.01], [-4.06, 2.44, 11.18], [-5.41, 3.53, 12.18], [-4.06, 1.07, 12.5], [-5.41, 0.0, 13.59], [-4.07, 3.83, 14.65], [-5.41, 1.36, 15.01], [-4.08, 2.46, 16.03], [-5.41, 3.56, 17.2], [-4.06, 1.15, 17.57], [-5.41, 0.02, 18.47], [-3.92, 4.59, 19.83], [-1.36, 0.17, 7.42], [-2.71, 0.02, 8.76], [-1.35, 3.78, 9.63], [-2.71, 1.4, 10.01], [-1.35, 2.44, 11.18], [-2.71, 3.53, 12.18], [-1.35, 1.07, 12.5], [-2.71, 0.0, 13.59], [-1.35, 3.84, 14.64], [-2.73, 1.38, 14.99], [-1.35, 2.46, 15.98], [-2.71, 3.57, 17.09], [-1.35, 1.1, 17.4], [-2.63, 4.86, 18.41], [-1.35, 3.72, 19.45], [-6.77, 0.17, 7.42], [-0.0, 0.02, 8.76], [-6.77, 3.78, 9.63], [-8.12, 1.4, 10.01], [-6.77, 2.44, 11.18], [-0.0, 3.53, 12.18], [-6.76, 1.07, 12.5], [0.0, 0.0, 13.59], [-6.75, 3.83, 14.66], [-8.09, 1.38, 14.99], [-6.74, 2.46, 16.03], [-8.11, 3.57, 17.08], [-6.76, 1.15, 17.57], [-0.07, 4.86, 18.41], [-6.9, 4.6, 19.83], [-7.44, 4.13, 32.9], [-1.36, 2.92, 31.77], [-1.35, 0.43, 31.78], [-3.38, 1.67, 30.87], [-1.36, 4.13, 29.55], [-3.39, 2.9, 28.49], [-3.38, 0.45, 28.49], [-1.36, 1.68, 27.39], [-7.44, 4.13, 26.22], [-1.35, 2.92, 25.08], [-1.36, 0.45, 25.12], [-3.38, 1.65, 24.02], [-1.36, 4.25, 22.77], [-7.48, 2.94, 21.89], [-7.33, 0.5, 21.67], [-1.36, 1.89, 20.61], [-3.38, 4.13, 32.9], [-5.41, 2.92, 31.77], [-5.41, 0.43, 31.78], [-7.44, 1.67, 30.87], [-5.41, 4.13, 29.55], [-7.44, 2.9, 28.49], [-7.44, 0.45, 28.49], [-5.41, 1.68, 27.39], [-3.39, 4.13, 26.22], [-5.41, 2.9, 25.11], [-5.42, 0.45, 25.15], [-7.45, 1.65, 24.02], [-5.42, 4.17, 22.87], [-3.35, 2.94, 21.89], [-3.5, 0.5, 21.67], [-5.41, 1.99, 20.77]], "relaxed_positions_A": [[-4.06, 0.17, 7.42], [-5.42, 0.02, 8.76], [-4.06, 3.78, 9.63], [-5.41, 1.4, 10.01], [-4.06, 2.44, 11.18], [-5.41, 3.53, 12.18], [-4.06, 1.07, 12.5], [-5.41, 0.0, 13.59], [-4.07, 3.83, 14.66], [-5.41, 1.35, 14.99], [-4.09, 2.46, 16.03], [-5.41, 3.56, 17.22], [-4.06, 1.15, 17.57], [-5.41, 0.01, 18.47], [-3.95, 4.67, 19.85], [-1.36, 0.17, 7.42], [-2.71, 0.02, 8.76], [-1.35, 3.78, 9.63], [-2.71, 1.4, 10.01], [-1.35, 2.44, 11.18], [-2.71, 3.53, 12.18], [-1.35, 1.07, 12.5], [-2.71, 0.0, 13.59], [-1.35, 3.84, 14.65], [-2.73, 1.38, 14.99], [-1.35, 2.48, 16.0], [-2.71, 3.55, 17.1], [-1.35, 1.08, 17.41], [-2.65, 4.87, 18.42], [-1.35, 3.75, 19.49], [-6.77, 0.17, 7.42], [-0.0, 0.02, 8.76], [-6.77, 3.78, 9.63], [-8.12, 1.4, 10.01], [-6.77, 2.44, 11.18], [-0.0, 3.53, 12.18], [-6.76, 1.07, 12.5], [0.0, 0.0, 13.59], [-6.76, 3.83, 14.66], [-8.1, 1.38, 14.99], [-6.73, 2.46, 16.03], [-8.11, 3.55, 17.1], [-6.77, 1.15, 17.57], [-0.06, 4.87, 18.42], [-6.87, 4.67, 19.85], [-7.44, 4.17, 32.96], [-1.35, 2.95, 31.83], [-1.35, 0.47, 31.83], [-3.38, 1.71, 30.92], [-1.35, 4.17, 29.61], [-3.38, 2.93, 28.55], [-3.38, 0.49, 28.55], [-1.35, 1.71, 27.45], [-7.44, 4.17, 26.28], [-1.35, 2.95, 25.11], [-1.35, 0.49, 25.17], [-3.38, 1.68, 24.08], [-1.35, 4.31, 22.81], [-7.48, 3.0, 21.96], [-7.32, 0.56, 21.72], [-1.35, 1.94, 20.65], [-3.38, 4.17, 32.96], [-5.41, 2.95, 31.83], [-5.41, 0.47, 31.83], [-7.44, 1.71, 30.92], [-5.41, 4.17, 29.61], [-7.44, 2.93, 28.55], [-7.44, 0.49, 28.55], [-5.41, 1.71, 27.45], [-3.38, 4.17, 26.28], [-5.41, 2.93, 25.15], [-5.41, 0.48, 25.2], [-7.44, 1.68, 24.08], [-5.41, 4.23, 22.9], [-3.34, 3.0, 21.96], [-3.5, 0.56, 21.72], [-5.41, 2.08, 20.8]], "largest_force_eV_per_A": 0.057}, "run_times": ["structure search with the learned potential PET-MAD and D3 (77 atoms): 121 s on 16 vCPUs (Intel Xeon).", "r²SCAN+rVV10 relaxation of a slab in our DFT code, 3 runs (32 to 77 atoms): 56 to 476 s each on 16 vCPUs (Intel Xeon).", "r²SCAN+rVV10 single point of a slab in our DFT code, 3 runs (32 to 77 atoms): 57 to 176 s each on 16 vCPUs (Intel Xeon)."]}